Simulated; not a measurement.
{"formula": "Y3InO", "space_group": "P4/nmm", "property": "relaxed structure and formation energy", "method": {"name": "r²SCAN", "program": "dft", "known_error": "On compounds other than oxides and halides in our tests, it missed measured formation enthalpies by 0.06 eV per atom and volumes by 1.6% on average. Its competing phases and elements may have used any of our builds. Put on one zero, their energies agreed within 0.13 meV per atom in nine of ten, but about one magnetic run in fifty ended in another state."}, "notes": ["A learned potential took the relaxation's first steps, and DFT finished it. No distortion of lower symmetry was looked for, except any that an order of spins or orbitals brings, so the crystal may be unstable against one.", "The hull is built from a list of measured and predicted phases of these elements, in the same method. Most of those were relaxed by a learned potential and then loosely by DFT, which in a few left the potential's cell as it was.", "In our tests the cohesive energies of 22 transition metals missed by 0.4 eV per atom on average, and a compound carries its elements' errors in proportion.", "The states at the Fermi level are averaged over about 0.1 eV.", "A label such as Y1 counts that element's sites, in the structure's order.", "The formation energy is relative to hcp Y (ferromagnetic in r²SCAN, unlike the real metal; the moments lower that metal by about 40 meV per Y atom), tetragonal In and O₂ molecules."], "structure": {"origin_choice": 2, "cell": {"a": 4.579, "c": 11.16}, "sites": [["Y", "2a", 0.75, 0.25, 0], ["Y", "2b", 0.75, 0.25, 0.5], ["Y", "2c", 0.25, 0.25, 0.249], ["In", "2c", 0.25, 0.25, 0.7339], ["O", "2c", 0.25, 0.25, 0.0482]], "relaxed_in": "r²SCAN", "before_relaxation": {"source": "a calculated one from the Alexandria database", "space_group": "P4/nmm", "origin_choice": 2, "cell": {"a": 4.605, "c": 11.187}, "sites": [["Y", "2a", 0.75, 0.25, 0], ["Y", "2b", 0.75, 0.25, 0.5], ["Y", "2c", 0.25, 0.25, 0.2503], ["In", "2c", 0.25, 0.25, 0.734], ["O", "2c", 0.25, 0.25, 0.0484]]}}, "values": {"formation_energy_eV_per_atom": -1.534, "energy_above_hull_meV_per_atom": 54, "cohesive_energy_eV_per_atom": 5.05, "band_gap_eV": 0.0, "states_at_fermi_level_per_eV_per_atom": 0.31, "unenhanced_sommerfeld_coefficient_mJ_per_K2_per_mol_of_atoms": 0.73, "density_g_per_cm3": 5.64, "volume_Å3_per_atom": 23.4, "magnetic_order": "none", "dimensions_of_bonding": 3, "is_polar": false, "nearest_neighbours_Å": {"Y–O": 2.24, "Y–In": 3.24, "Y–Y": 3.24}, "neighbours": {"Y1": "4 O at 2.35 Å, 8 Y (4 at 3.24 and 4 at 3.60 Å) and 4 In at 3.75 Å", "Y2": "8 Y (4 at 3.24 and 4 at 3.62 Å) and 4 In at 3.47 Å [cuboctahedron]", "Y3": "1 O at 2.24 Å, 4 In at 3.24 Å and 8 Y (4 at 3.60 and 4 at 3.62 Å)", "In": "12 Y (4 at 3.24, 4 at 3.47 and 4 at 3.75 Å)", "O": "5 Y (1 at 2.24 and 4 at 2.35 Å) [OY₅ square pyramid]"}, "lowest_mixture_of_other_formulas": [{"formula": "Y2In", "space_group": "P6_3/mmc", "share_of_atoms": 0.6, "formation_energy_eV_per_atom": -0.495, "structure_is_from": "the Materials Project"}, {"formula": "Y2O3", "space_group": "Ia-3", "share_of_atoms": 0.333, "formation_energy_eV_per_atom": -3.871, "structure_is_from": "the Materials Project"}, {"formula": "Y", "share_of_atoms": 0.067}], "energy_above_that_mixture_meV_per_atom": 54}, "notes_on_the_results": {"notes": ["Through its 4 O, Y1 shares edges with 4 Y, and corners with 8 Y (Y–O–Y 103 to 154°). Through its 1 O, Y3 shares corners with 4 Y (Y–O–Y 103°). That count leaves out In.", "Another structure of this formula, one built by analogy with a form of Pr₃InO, in space group Pm-3m, lies 39 meV per atom below the crystal. That structure has a formation energy of −1.573 eV per atom and 21.7 Å³ per atom, and is listed with 5 atoms in its primitive cell. On its own mesh of k-points, that structure's gap is zero in r²SCAN.", "No lower state came from starting with parallel or opposed spins."]}, "run_times": {"relaxation_and_ground_state": ["The learned potential PET-MAD, first guess at the structure, which DFT may not use (10 atoms): 13 s on 4 vCPUs (Intel Xeon).", "r²SCAN single point, 8 runs: from 9 s (10 atoms, 128 k-points, light settings) to 34 s (10 atoms, 128 k-points, spin-polarised, light settings) on 4 vCPUs (AMD EPYC), summing to 2.4 min.", "r²SCAN single point, 2 runs (20 atoms, 64 k-points, spin-polarised, light settings): 17 to 27 s each on 16 vCPUs (AMD EPYC).", "r²SCAN relaxation (10 atoms, 192 k-points, 6 steps): 12 s on 16 vCPUs (AMD EPYC).", "r²SCAN single point with band energies (10 atoms, 196 k-points, bands at 111 k-points): 7 s on 16 vCPUs (AMD EPYC).", "Together these used 27 vCPU-minutes."]}}